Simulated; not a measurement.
{"formula": "Mg2Pd5Zn", "space_group": "Pbam", "property": "electric field gradients and quadrupole couplings", "method": {"name": "r²SCAN", "program": "our DFT code", "known_error": "In our tests on 74 crystals, 83 quadrupole couplings of various elements lay typically 10% from the measured ones, and within 25% four times in five, though small ones can be far off."}, "notes": ["The gradients are for atoms at rest. Vzz is the tensor's principal value of largest size. A coupling is the size of eQVzz/h, for the isotope's tabulated quadrupole moment Q (Stone, IAEA, INDC(NDS)-0833, 2021). A site's number counts its element's sites in the structure's order."], "caution": "Some of these results are doubtful; see the notes after them.", "structure": {"cell": {"a": 5.417, "b": 10.578, "c": 4.164}, "sites": [["Mg", "4g", 0.1687, 0.1379, 0], ["Pd", "2b", 0, 0, 0.5], ["Pd", "4g", 0.1786, 0.3914, 0], ["Pd", "4h", 0.0944, 0.7404, 0.5], ["Zn", "2d", 0, 0.5, 0.5]], "relaxed_in": "r²SCAN", "starting_structure": "a calculated one from the Alexandria database"}, "values": {"sites": {"Mg": {"Vzz_1e21_V_per_m2": -0.26, "asymmetry": 0.79, "isotope": "25Mg", "quadrupole_coupling_size_MHz": 1.24, "highest_NQR_line_MHz": 0.341}, "Pd1": {"Vzz_1e21_V_per_m2": -5.65, "asymmetry": 0.43, "isotope": "105Pd", "quadrupole_coupling_size_MHz": 90.1, "highest_NQR_line_MHz": 26.2}, "Pd2": {"Vzz_1e21_V_per_m2": -4.36, "asymmetry": 0.34, "isotope": "105Pd", "quadrupole_coupling_size_MHz": 69.5, "highest_NQR_line_MHz": 20.4}, "Pd3": {"Vzz_1e21_V_per_m2": -4.72, "asymmetry": 0.12, "isotope": "105Pd", "quadrupole_coupling_size_MHz": 75.4, "highest_NQR_line_MHz": 22.6}, "Zn": {"Vzz_1e21_V_per_m2": 2.12, "asymmetry": 0.54, "Vzz_axis": "at 80° to its shortest bond (to Pd)", "isotope": "67Zn", "quadrupole_coupling_size_MHz": 6.24, "highest_NQR_line_MHz": 1.78}}}, "ground_state": {"method": "r²SCAN", "program": "our DFT code", "energy_above_hull_meV_per_atom": 0, "magnetic_order": "none"}, "notes_on_the_results": {"notes": ["The gradient at Pd1, Pd2 and Pd3 is what is left of large parts that cancel. In our repeats of gradients over 0.3 × 10²¹ V/m² that passed our other checks, our DFT code's and VASP's sizes differed by over a quarter at 3 of 36 sites of Pd and 12 of 55 of Pt.", "At Mg, Pd1, Pd2 and Pd3, a coarser mesh of k-points may change the gradient by up to a quarter, or by 0.04 × 10²¹ V/m² where it is small."]}, "run_times": {"this_property": ["Our DFT code, r²SCAN single point with electric field gradients, 2 runs (16 atoms): 14 s (378 k-points) and 26 s (780 k-points) on 16 vCPUs (AMD EPYC)."]}}